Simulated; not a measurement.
{"formula": "CsTl(SO4)2", "space_group": "P-3", "property": "Bader charges", "method": {"name": "r²SCAN, with Bader's analysis of the density", "program": "our DFT code", "known_error": "In our tests on over 100 crystals, our DFT code's and VASP's mean charges of an element differed by 0.01 e in the median, and by about 0.3 e at most, in perchlorates, where our DFT code's match a calculation with all the electrons."}, "notes": ["Sites are numbered by element in the order of the structure's list, and are given only where an element's atoms differ by 0.05 e or more.", "A Bader charge is not an oxidation state: in a salt it's usually smaller, and in an alloy it also counts how the atoms share the space.", "Our own script averages the atoms' charges, and gives any maximum of the density on a bond between two like atoms of a non-metal or metalloid to those atoms.", "The values leave out spin–orbit coupling.", "The remaining notes are on the crystal's structure and ground state.", "The gap in r²SCAN is typically 20 to 30% too narrow, by our tests."], "values": {"mean_charges_e": {"Cs": 0.93, "Tl": 1.88, "S": 4.07, "O": -1.37}, "charges_of_unlike_sites_e": {"O1": -1.42, "O2": -1.35}, "mean_basin_volumes_Å3": {"Cs": 36.5, "Tl": 15.1, "S": 3.6, "O": 16.3}}, "structure": {"cell": {"a": 5.01, "c": 9.06}, "sites": [["Cs", "1a", 0, 0, 0], ["Tl", "1b", 0, 0, 0.5], ["S", "2d", "1/3", "2/3", 0.2943], ["O", "2d", "1/3", "2/3", 0.1339], ["O", "6g", 0.0583, 0.3806, 0.3497]], "relaxed_in": "r²SCAN", "starting_structure": "a calculated one, made by putting other elements into a structure from the Materials Project or the Crystallography Open Database and relaxing it with the learned potential PET-OMat"}, "ground_state": {"method": "r²SCAN", "program": "our DFT code", "energy_above_hull_meV_per_atom": 0, "magnetic_order": "none"}, "notes_on_the_results": {"notes": ["The basins leave out 4% of the cell, where the density is under 0.001 electrons per bohr³."]}, "run_times": {"this_property": ["Our DFT code, r²SCAN single point with Bader charges (12 atoms, 243 k-points): 21 s on 4 vCPUs (Intel Xeon)."]}}